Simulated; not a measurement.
{"fragment": "MoO2I", "formula": "MoO2I", "face": "hexagonal MoSi₂(10-11)", "about": "Part of a network of reactions for the thermal atomic layer deposition of MoSi2 on itself. The slab was cut from the crystal at rev-vdW-DF2's lattice (a = 4.612, c = 6.600 Å), and is 6.8 Å thick, with its lowest 45% of atoms held and Si outermost. In rev-vdW-DF2 it had the lowest surface energy, by only 0.7%, of 24 endings of 6 low-index faces that aren't polar, each in its smallest cell, at chemical potentials midway between those of the film's equilibria with its two neighbouring solids. In rev-vdW-DF2's tests of this slab with Cl, CO and an adatom, a finer k-mesh than the energies' moved an energy of adsorption by up to 0.02 eV (1.5%), a wider cell (where the site was the same) by 0.02 eV (1.3%), and more held layers by 0.03 eV (2.0%), where the percentages are of those energies' mean size. The solid MoSi2 of a cycle's reactions is the usual form, against which this one's static energy is +0.028 eV an atom in rev-vdW-DF2. The film is taken to be this form of the crystal, though it may grow in another, or be amorphous.", "method": "Plane-wave PAW DFT. rev-vdW-DF2 made the structures and vibrations, from starts that learned potentials proposed, and r²SCAN+rVV10, optB88-vdW and RPBE are single points on those structures. optB88-vdW is close kin to rev-vdW-DF2, so their agreement shows little, and RPBE has no dispersion, so it binds large fragments too weakly. A star marks what is adsorbed. Each fragment is alone in its cell on a clean face, where a film that grows is crowded and rough. Energies are electronic, with no zero-point energy unless they say so. The slab is Mo18Si42, with its lowest 27 atoms held, in a cell of 1.07 nm² by 22.5 Å, with a dipole correction. Its k-mesh is 2×2 shifted for structures and 3×3 for energies, which are extrapolated from a Gaussian smearing of 0.2 eV. Each energy had a search for lower electronic states. rev-vdW-DF2's also tested for a magnet, and the other methods have spin only where it found one. Free molecules and solids were relaxed in rev-vdW-DF2 too, in cells and meshes of their own, and each method has one cutoff for them and the slab. Atoms count as bonded within 1.22 times the sum of their covalent radii plus 0.1 Å, and hollows of different stacking aren't told apart. Wavenumbers are with the slab held still, so by the reduced mass the stretch of a bond to one of its atoms is too low, by up to about half where that atom is much the lighter.", "search": "The learned potential PET-MAD relaxed 112 starts, which were made by docking it at random sites. It then tried 64 changes to the lowest. Another learned potential relaxed 144 more starts. DFT relaxed 5 of the proposed structures.", "known_errors": ["Against 9 binding energies of H, O and small molecules on Ru, Rh and Ir, derived from measurements, the mean absolute error was 0.33 eV (29% of the mean size) in rev-vdW-DF2, 0.49 (43%) in r²SCAN+rVV10, 0.33 (29%) in optB88-vdW and 0.29 (25%) in RPBE. In rev-vdW-DF2, all of them were too strong. RPBE's error is mostly that of NH₃ and two alkanes, which it binds too weakly or not at all. In rev-vdW-DF2, 7 differences between them of over 0.2 eV (0.61 on average) were 25% off, and 100% had the right sign. So rev-vdW-DF2 missed our pass mark (0.2 eV and 25%, with differences under 50% off and 85% right in sign). Trends between faces are barely tested. No measured case had a halogen, a precursor or a large ligand, or was on Mo or a compound.", "In all 26 whole reactions that were checked against tabulated enthalpies (of metal halides, carbonyls and RuO₄), all four methods put the way from the gaseous precursor to the film too far uphill, by a mean 1.6 to 1.9 eV a molecule (47% to 57% of the mean size). Their spread doesn't show this error, and how it's shared among the steps is unknown.", "A random 75 early fragments were searched again, about three times as hard and from another seed. In rev-vdW-DF2 that found a state over 0.1 eV lower (3% of a mean formation energy) in 6 of them, by at most 0.8 eV. The larger ones among them had had about 50 to 65 starts on PET-MAD, where later ones have 112."], "first_starts_that_became_something_else_on_PET-MAD": {"MoO2* + I*": 13, "MoOI* + O*": 2}, "adsorption_energy_eV": {"reaction": "MoO2I(g) → MoO2I*", "unpaired_electrons_in_the_gas": 1, "rev-vdW-DF2": -4.93, "r²SCAN+rVV10": -5.27, "optB88-vdW": -4.94, "RPBE": -3.32, "range": "1.95 eV, 42% of their mean size (0.34 eV without RPBE)", "signs": "agree"}, "formation_energy_eV": {"reaction": "Mo(solid) + HI(g) + 2 H2O(g) → MoO2I* + 2.5 H2(g)", "rev-vdW-DF2": -3.18, "r²SCAN+rVV10": -3.37, "optB88-vdW": -3.5, "RPBE": -2.05, "range": "1.45 eV, 48% of their mean size (0.32 eV without RPBE)", "signs": "agree"}, "desorption": {"about": "Whole, by detailed balance with an ideal gas, assuming that every collision sticks with no barrier, on 15 sites a nm². It may react sooner. The adsorbate's atoms vibrate harmonically on a rigid slab, with imaginary modes and those under 50 cm⁻¹ raised to that, which understates the entropy of what is loosely bound.", "°C": [200, 300, 400], "rev-vdW-DF2_zero_point_change_on_adsorbing_eV": 0.04, "free_energy_of_adsorption_at_10_Pa_eV": {"rev-vdW-DF2": [-3.38, -3.07, -2.76], "r²SCAN+rVV10": [-3.72, -3.41, -3.11], "optB88-vdW": [-3.39, -3.08, -2.78], "RPBE": [-1.77, -1.46, -1.15]}, "log10_rate_constant_per_s": {"rev-vdW-DF2": [-32.3, -23.4, -17.1], "r²SCAN+rVV10": [-36.0, -26.3, -19.6], "optB88-vdW": [-32.4, -23.4, -17.1], "RPBE": [-15.1, -9.2, -5.0], "range": [20.9, 17.1, 14.6], "range_without_RPBE": [3.7, 2.9, 2.5]}}, "in_rev-vdW-DF2": {"bonded": "Mo to 2 Mo and 3 Si; O to 1 Si; O to 1 Mo and 1 Si", "bonds_to_the_slab_Å": {"Mo1–Si(s)": [2.46, 2.9, 3.09], "Mo1–Mo(s)": [2.79, 2.81], "O3–Si(s)": [1.68], "O4–Si(s)": [1.73], "O4–Mo(s)": [2.18]}, "own_bonds_Å": {"Mo1–I2": 2.64, "Mo1–O3": 1.94, "Mo1–O4": 1.99}, "bader_charge_e": -1.77, "bader_charges_e": {"Mo1": 1.19, "I2": -0.32, "O3": -1.32, "O4": -1.32}, "work_function_eV": {"clean": 5.07, "with_it": 5.11}, "d_band_centre_of_the_bonded_atoms_when_clean_eV": -0.19, "largest_move_of_a_slab_atom_Å": 0.49, "wavenumbers_cm-1": "28 37 85 131 184 233 260 330 399 484 586 620", "poses_and_their_eV_above_it_on_the_structures_mesh": [["Mo to 2 Mo and 3 Si; O to 1 Si; O to 1 Mo and 1 Si", 0.0], ["Mo to 2 Mo and 2 Si; O to 1 Mo and 1 Si (×2)", 0.05], ["Mo to 2 Mo and 3 Si; I to 1 Si; O to 1 Si; O to 1 Mo and 1 Si", 0.18], ["Mo to 1 Mo and 3 Si; O to 1 Si; O to 1 Mo and 1 Si", 0.24]], "structure_Å": "Mo1 0.00 0.00 0.81; I2 1.16 1.13 2.90; O3 -0.95 -1.69 0.92; O4 -1.79 0.84 0.58; Mo(s) 0.55 -1.01 -1.75; Mo(s) -0.86 1.80 -1.14; Si(s) 1.63 1.19 -0.59; Si(s) -1.62 -2.28 -0.49; Si(s) 2.50 -1.30 0.10; Si(s) -3.38 0.33 0.12"}, "run_times": ["a search for a fragment's poses with the learned potential PET-MAD (64 atoms): 285 s on 16 vCPUs (Intel Xeon).", "relaxations with a learned potential, and not DFT (64 atoms): 23 s on one shared H100.", "rev-vdW-DF2 relaxation of a slab, 6 runs (60 to 64 atoms): 35 to 512 s each on 16 vCPUs (AMD EPYC, Intel Xeon).", "rev-vdW-DF2 single point on a slab, with a search for lower electronic states, 4 runs (60 to 64 atoms): 17 to 221 s each on 16 vCPUs (AMD EPYC, Intel Xeon).", "r²SCAN+rVV10 single point on a slab, with a search for lower electronic states, 2 runs (60 to 64 atoms): 61 to 64 s each on 16 vCPUs (AMD EPYC).", "optB88-vdW single point on a slab, with a search for lower electronic states, 2 runs (60 to 64 atoms): 101 to 182 s each on 16 vCPUs (Intel Xeon).", "RPBE single point on a slab, with a search for lower electronic states, 2 runs (60 to 64 atoms): 20 to 34 s each on 16 vCPUs (AMD EPYC, Intel Xeon).", "rev-vdW-DF2 force constants of an adsorbate by finite differences in the DFT code (64 atoms): 675 s on 16 vCPUs (Intel Xeon)."]}